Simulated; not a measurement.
{"formula": "La3Ir2In3", "space_group": "P-62m", "property": "Mössbauer parameters", "of": {"nucleus": "193Ir"}, "method": {"name": "r²SCAN", "program": "dft", "known_error": "These runs use's own PAW data, which differ from the ground state's."}, "notes": ["Spin–orbit coupling is left out, which can move the gradients at and beside Ir and In. In our tests it moved some heavy elements' by next to nothing, and Bi's in Bi₂Se₃ by over half."], "values": {"sites": {"Ir": {"isomer_shift_mm_per_s": 1.68, "quadrupole_splitting_mm_per_s": 4.34, "Vzz_1e21_V_per_m2": 28.2, "asymmetry": 0, "Vzz_axis": "along c"}}}, "structure": {"cell": {"a": 7.711, "c": 4}, "sites": [["La", "3f", 0.419, 0, 0], ["Ir", "2d", "1/3", "2/3", 0.5], ["In", "3g", 0.7644, 0, 0.5]], "relaxed_in": "r²SCAN", "starting_structure": "a calculated one from the Alexandria database"}, "ground_state": {"method": "r²SCAN", "program": "dft", "energy_above_hull_meV_per_atom": 75, "magnetic_order": "none"}, "notes_on_the_results": {"notes": ["The parameters are for atoms at rest. Velocities are for the γ ray of 73 keV. The splitting has the sign of eQVzz, for the ground level's tabulated quadrupole moment Q of +751 mb (Stone, IAEA, INDC(NDS)-0833, 2021).", "By Löwdin's projections in the DFT code, Ir's d orbitals hold 8.16 electrons, and dxy + dx²−y² − (dxz + dyz)/2 − dz² is −0.02, with z along the axis of Vzz. These counts move charge from anions to cations, so they compare only between sites with like neighbours, and to about 0.03 electron. A positive imbalance makes Vzz more positive, but uneven p orbitals, which aren't counted, often outweigh it.", "The isomer shift is against Ir metal, from the density at the nucleus by a straight line that is fitted to the measured shifts of 7 sites. So few sites make the known error itself unsure, and five of them are complex ions, which we calculated in salts of our own choice."]}, "run_times": {"this_property": ["r²SCAN single point with electric field gradients (8 atoms, 2,420 k-points): 1.9 min on 4 vCPUs (Intel Xeon).", "r²SCAN single point with electric field gradients on a coarser k-mesh as a check (8 atoms, 1,296 k-points): 74 s on 4 vCPUs (Intel Xeon).", "r²SCAN single point (8 atoms, 588 k-points): 26 s on 4 vCPUs (AMD EPYC).", "Together these used 14 vCPU-minutes."]}}